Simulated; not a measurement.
{"defect": "Ge in place of Ga", "passivant": "H", "place": "3.5 Å into the GaN from interface 1, the Ga face, (0001), of GaN under Al₂O₃", "stack": "Al₂O₃ on GaN(0001)", "series": ["H beside an impurity on one Ga site of GaN (at Ga110) in a stack of Al₂O₃ on GaN(0001), by the impurity"], "model": "The clean cell has 285 atoms and is 11.5 × 11.5 Å in the plane. It repeats 13 Å of GaN and 11 Å of amorphous Al₂O₃, with no vacuum. The cell is a periodic stack of 13 Å of GaN(0001), at its own r²SCAN lattice in the plane, and 11 Å of amorphous Al₂O₃, of about 3.2 g/cm³. The channel's two faces have 14 Ga–O, 12 N–Al, 3 N–H and 1 Ga–H bonds. The film has just enough oxygen to close every shell. The learned potentials NEP89 and PET-MAD melted the film and cooled it over about 110 ps, with restraints that kept the faces' chosen bonds, the layers and a small dipole, and hindered its crystallising. It was chosen from several such quenches for a clean gap and a weak field in the channel, in r²SCAN. r²SCAN made and undid 24 defects in it, to let it settle, and relaxed its atoms and its period. A real interface has many local structures, and this is only one model. The disorder of so small a cell leaves a built-in field of about 0.9 V/nm in the film, in HSE06, which shifts its levels with depth. The Al₂O₃ has partly ordered, following the crystal, with its O in five planes, so it is no true glass, though its band edges are taken as the glass's.", "method": "Plane-wave PAW DFT in our DFT code, with waves that fade out about a cutoff of 510 eV and end at 561, the one k-point (¼, ¼, ¼) and 0.01 eV of Gaussian smearing. The meta-GGA r²SCAN and the screened hybrid HSE06 each relaxed all the atoms, at a fixed lattice. The learned potential PET-MAD, which knows no charge, relaxed 52 starts of the bare defect and 84 with the passivant, and proposed their forms. Rough neutral single points, and then the relaxed states' orbitals, suggested which charges could be stable with the Fermi level between about -0.3 and 3.5 eV on HSE06's scale below. No charge past ±4 was tried, nor past ±2 in a cell that differs from the clean one only by an O atom or an added H. r²SCAN relaxed the likeliest forms, and any that were built by rule, with the charge +3, +2, +1, 0 or −1 when bare and +2, +1 or 0 with the passivant. In each charge that the bare defect or the passivated one held, it also relaxed any new form among the lowest two that another learned potential found from those forms and 32 or more distortions. For the bare and the passivated defect that search had two rounds, whose starts and forms are counted together, repeats included. The second had more and other distortions, and handed up to twice as many forms to r²SCAN. Since the first binding energies suggested that the two cells had settled differently, each was then also started from the other's stable states, with the passivant taken out or put in as ions. HSE06 relaxed the lowest of them, and further starts. Each charge's lowest state was then solved again with a free spin and a search for lower electronic states. A charge counts only if it stays at the defect, and its periodic images are removed by this study's own solution of Komsa and Pasquarello's model for layered dielectrics. The single points are only of the charges that HSE06 holds. So small a cell can't show a shallow level. A layer's band edges are calculated apart, in the same functional on a k-mesh, and lined up by the potential at its inner atoms. They are the bulk material's, and lack a thin layer's confinement, though a monolayer's are those of the lone sheet. A crystal's have r²SCAN's shift from spin–orbit coupling, which nothing else has, and a glass's lie in the tails of its bands. No energy has vibrations or temperature.", "known_errors": "Against 10 measured activation energies of H₂'s reaction with dangling bonds and of the H's loss, with zero-point terms, HSE06 was 0.35 eV off on average (16% of their size). That missed our marks, but beat predicting no change between like cases. The others' mean misses were: HISS 0.36 eV (17%), r²SCAN 0.39 eV (18%). At the Si and Ge of a channel, its barriers counted from H₂ in the gas were on average 0.33 eV too low (21%), and its energies to free an H atom 0.48 eV too high (18%). Some of the measured barriers count from H₂ dissolved in the oxide, which could move that first error by 0.1 eV (6%) either way. Those are all in Si, SiGe, SiC or SiO₂, and no other material's, passivant's or step's energy was checked. r²SCAN's anharmonic X–H stretches were on average 2.6% from 12 measured ones, some of them on free surfaces. That failed our check, as it did no better between like cases than predicting no change. Against 10 measured levels of dangling bonds at Si and SiC under SiO₂, HSE06 was 0.58 eV off on average (28% of the gap). That failed our check, as it did no better between like cases than predicting no change. On Si its +1/0 levels were on average 0.31 eV too low (28%), and its 0/−1 levels 0.13 eV too high (12%). On SiC those of a C adatom over a second-layer C, which may not be the measured centre, were 2.01 eV too high (62%). On the hollow site, which was tried afterwards, its +1/0 level was 0.43 eV too low (13%), and its 0/−1 level 0.92 eV too high (28%). Against 46 measured levels of main-group defects in bulk crystals, placed in the middle of such stacks' channels, HSE06 gave a value for 43, and was 0.13 eV off on average (7% of the gap). That missed our marks, but beat predicting no change between like cases. Against 24 measured levels of transition metals placed likewise, HSE06 was 0.18 eV off on average (13% of the gap). That passed our check. Against 9 measured levels in insulators, which are less surely assigned, HSE06 gave a value for 7, and was 0.54 eV off on average (8% of the insulator's calculated gap), mostly too low. That missed our marks, but beat predicting no change between like cases. Against 36 measured valence offsets at insulators, HSE06 was 0.73 eV off on average (36% of their size), mostly too low. That missed our marks, but beat predicting no change between like cases. HSE06's isotropic hyperfine couplings were a median of 22% from 9 measured ones. That missed our marks, but beat predicting no change between like cases. This stack's HSE06 barrier for holes from GaN into amorphous Al₂O₃, at its (0001) face, is 0.65 eV (60%) under the median of 5 laboratories' measurements, which span 1.4 eV. This stack's HSE06 barrier for holes from GaN into amorphous Al₂O₃, at its (000-1) face, is 0.56 eV (28%) under one laboratory's measurement. This stack's HSE06 barrier for electrons from GaN into amorphous Al₂O₃, at its (0001) face, is 0.40 eV (18%) under one laboratory's measurement. A 4×4 k-mesh moved r²SCAN's formation energies of seven defects by up to 0.03 eV (about 1%) in a stack on Si that is 12 Å wide, and a Si vacancy's by 0.18 eV (about 5%) in one of 11 Å. The search for forms had one round unless the method says two, and it can miss a lower one, above all in a glass. After one round, a harder search put some charge over 0.1 eV lower in r²SCAN in 18 of 70 random defects, by 0.55 eV on average (19% of those formation energies) and up to 1.3. After two, a third round did so in 8 of 50 others, by 0.47 eV on average (23% of those formation energies) and up to 1.0. A state with fewer than two unpaired electrons had our DFT code's light search for lower electronic states, and its standard one lowered none of 180 such states. In 139 defects, VASP's r²SCAN levels on the same structures differed by 0.02 eV on average (0.8% of the first layer's HSE06 gap). In 73 cases drawn at random, a wider search from another seed found a passivated form over 0.1 eV lower in r²SCAN for 21, by up to 3.44 eV (74% of its binding energy). In 69 cases, VASP's r²SCAN binding energy on the same structures differed by 0.03 eV on average (0.5%).", "notes": ["In HSE06's charge +2 the passivant isn't bonded to Ge286, as it is in the rest. A level between the two sorts moves the passivant, which may have a barrier.", "The lone interstitial: In HSE06's charge +1 it brings the new bonds N14–Ga59 and N74–H286. In HSE06's charge −1 it brings the new bonds Ga46–H286, Ga48–H286 and Ga58–H286.", "Bare: None of the other charges that were tried gave HSE06 a deep level in that range. This cell can't show a shallow level.", "With the passivant: In charge +2 it lies 1.2 Å into the GaN from interface 1, the Ga face, (0001), of GaN under Al₂O₃.", "With the passivant: At a level outside the gap of GaN, one of the two charges would in time give its carrier to those bands. It stays at the defect here, since this thin cell's gap is wider or its own atoms hold it."], "conventions": "Edges, levels and orbitals count from each functional's own valence edge of GaN, where that layer comes nearest to the bare defect, though a lone interstitial inside that layer counts from the edge at its own place. A built-in field makes that edge vary with depth, which moves any energy that changes the charge. A binding energy is what it takes to remove the passivant, and a reaction energy is negative where passivation gives energy off. An energy at an edge or at mid-gap has the Fermi level there in GaN, and each defect in its lowest held charge. Atoms keep their numbers in the clean stack, added ones follow those, and z runs across the layers. Each near atom is at its periodic image nearest the defect, so a bond may cross the cell's edge. An IAO charge is an atom's charge in our DFT code's intrinsic atomic orbitals.", "band_edges_eV": {"HSE06": {"GaN": {"valence": 0.0, "conduction": 3.21}, "amorphous Al₂O₃": {"valence": -0.39, "conduction": 5.04}}, "HISS": {"GaN": {"valence": 0.0, "conduction": 4.06}, "amorphous Al₂O₃": {"valence": -0.64, "conduction": 5.87}}, "TASK": {"GaN": {"valence": 0.0, "conduction": 3.11}, "amorphous Al₂O₃": {"valence": -0.24, "conduction": 5.88}}, "r²SCAN": {"GaN": {"valence": 0.0, "conduction": 2.36}, "amorphous Al₂O₃": {"valence": -0.13, "conduction": 4.24}}, "G₀W₀ from HSE06, in the bulk crystal, on HSE06's scale, with no like correction to the defect's levels": {"known_error": "G₀W₀'s edges aren't shown to be better than the hybrids'. It has no vertex terms or vibrations, its gap of Si is 1.41 eV, or 26% over the 1.12 measured at room temperature, and a start from r²SCAN made seven crystals' gaps 6 to 15% narrower.", "GaN": {"valence": -0.8, "conduction": 3.11}}}, "binding_energy_eV": {"against a free H atom": {"with both in charge +1": {"HSE06": -0.34, "HISS": -0.33, "r²SCAN": -0.18}, "at the valence edge": {"HSE06": 4.04, "HISS": 4.51, "r²SCAN": 3.44}, "at mid-gap": {"HSE06": 2.43, "HISS": 2.48, "r²SCAN": 2.26}, "at the conduction edge": {"HSE06": 1.3, "HISS": 1.62, "r²SCAN": 1.14}}, "against interstitial H, as found at one place 5.1 Å into the GaN": {"at the conduction edge, where HSE06 gives that the charge −1": {"HSE06": 0.76, "r²SCAN": 0.76}}}, "effect on the gap of GaN": {"bare, it has the charge +1 across the gap, as a fixed charge or an ionised donor; with the passivant, it has a deep level in the gap": ["HSE06", "HISS", "TASK", "r²SCAN"]}, "lowest_held_charges_as_the_Fermi_level_rises_through_that_gap": {"bare": {"HSE06": ["+1"], "HISS": ["+1"], "TASK": ["+1"], "r²SCAN": ["+1"]}, "passivated": {"HSE06": ["+2", "0"], "HISS": ["+2", "0"], "TASK": ["+2", "0"], "r²SCAN": ["+2", "0"]}}, "charge_transition_levels_eV": {"bare": "No deep level was found.", "passivated": {"+2/+1, which are never the lowest together in HSE06": {"HSE06": 4.38, "HISS": 4.84, "TASK": 3.97, "r²SCAN": 3.62}, "+2/0": {"HSE06": 2.98, "HISS": 3.47, "TASK": 2.49, "r²SCAN": 2.33}, "+1/0, which are never the lowest together in HSE06": {"HSE06": 1.57, "HISS": 2.11, "TASK": 1.01, "r²SCAN": 1.04}}}, "agreement_of_the_functionals": {"spread_of_the_binding_energy_at_mid-gap": "0.22 eV, or 9% of HSE06's binding energy", "all_give_the_reaction_with_the_elements_one_sign": false}, "bare_at_mid-gap_in_HSE06": [{"charge": "+1", "net_spin_moment_mu_B": 0, "atoms": [{"atom": "Ge286", "bonds_angstrom": {"N94": 1.875, "N98": 1.881, "N91": 1.882, "N125": 1.893}, "bond_angles_degrees": [107.2, 108.5, 109.5, 109.8, 110.7, 111.1], "iao_charge": 1.27}], "new_bonds_angstrom": {"N91–Ge286": 1.88, "N94–Ge286": 1.88, "N98–Ge286": 1.88, "N125–Ge286": 1.89}, "largest_move_of_a_host_atom_angstrom": {"within 5 Å": 0.08, "beyond": 0.07}, "included_correction_for_periodic_images_eV": 0.11}], "passivated_in_HSE06": [{"charge": "+2", "net_spin_moment_mu_B": 0, "atoms": [{"atom": "Ge286", "bonds_angstrom": {"N94": 1.868, "N91": 1.873, "N98": 1.883, "N125": 1.898}, "bond_angles_degrees": [107.8, 107.9, 109.6, 110.3, 110.6, 110.7], "iao_charge": 1.27}, {"atom": "H287", "bonds_angstrom": {"O158": 0.975}, "iao_charge": 0.41}, {"atom": "O212", "bonds_angstrom": {"Al213": 1.792, "Al230": 1.859, "Al228": 2.005}, "bond_angles_degrees": [110.7, 111.1, 117.4], "iao_charge": -0.87, "iao_charge_in_the_clean_stack": -0.87}, {"atom": "Al231", "bonds_angstrom": {"O274": 1.777, "O171": 1.78, "O201": 1.78, "O284": 1.792}, "bond_angles_degrees": [87.5, 93.5, 106.5, 106.7, 120.1, 130.7], "iao_charge": 1.37, "iao_charge_in_the_clean_stack": 1.33}], "new_bonds_angstrom": {"N91–Ge286": 1.87, "N94–Ge286": 1.87, "N98–Ge286": 1.88, "N125–Ge286": 1.9, "O155–Al228": 2.22, "O158–H287": 0.97, "Al178–O217": 2.16, "O212–Al228": 2.0}, "broken_bonds_angstrom": {"O212–Al231": 2.63}, "largest_move_of_a_host_atom_angstrom": {"within 5 Å": 0.47, "beyond": 0.24}, "included_correction_for_periodic_images_eV": 0.35, "near_atoms_angstrom": {"Ge286": [-0.24, -0.96, -0.43], "N125": [-0.23, -1.01, 1.46], "N91": [-1.49, 0.3, -1.05], "N98": [1.46, -0.43, -1.06], "Ga106": [-1.1, 2.12, -0.38], "Ga107": [1.97, 1.39, -0.44], "Ga143": [1.55, -0.45, 2.03], "Ga136": [-1.53, 0.26, 2.28], "N122": [1.94, 1.36, 1.54], "N121": [-1.12, 2.07, 1.6], "N92": [0.64, 2.64, -1.07], "N94": [-0.66, -2.67, -1.06], "Ga120": [-3.31, -0.43], "Ga114": [2.88, -1.7, -0.51], "Ga76": [-1.54, 0.35, -3.05], "Ga83": [1.53, -0.41, -3.07], "Ga137": [0.65, 2.67, 2.16], "Ga109": [0.68, -3.99, -0.44], "O158": [1.58, -0.63, 3.96], "H287": [1.72, -1.57, 4.16], "Al230": [0.02, 0.06, 5.39], "Al228": [3.17, 0.14, 4.96], "O212": [1.56, 1.02, 5.78], "Al213": [1.33, 2.77, 5.48], "O171": [4.1, 1.01, 6.19], "Al231": [3.29, 1.33, 7.75], "O274": [3.03, -0.24, 8.52], "O201": [2.39, 2.76, 8.31], "O284": [4.86, 1.95, 8.35]}}, {"charge": "+1", "net_spin_moment_mu_B": 1, "atoms": [{"atom": "Ge286", "bonds_angstrom": {"H287": 1.796, "N94": 1.872, "N125": 1.876, "N98": 1.883}, "bond_angles_degrees": [98.3, 100.7, 108.9, 113.2, 115.3, 117.3], "iao_charge": 0.97}, {"atom": "H287", "bonds_angstrom": {"N91": 1.039, "Ge286": 1.796}, "bond_angles_degrees": [176.2], "iao_charge": 0.2}], "new_bonds_angstrom": {"N91–H287": 1.04, "N94–Ge286": 1.87, "N98–Ge286": 1.88, "N125–Ge286": 1.88, "Ge286–H287": 1.8}, "largest_move_of_a_host_atom_angstrom": {"within 5 Å": 0.53, "beyond": 0.06}, "hirshfeld_spins": {"Ge286": 0.35, "N125": 0.08, "N98": 0.08}, "hyperfine_couplings_MHz": [{"atom": "Ge286", "isotope": "Ge-73", "isotropic": -329.9, "principal_values": [-377.8, -306.0, -305.9]}, {"atom": "H287", "isotope": "H-1", "isotropic": -67.2, "principal_values": [-113.4, -113.0, 24.9]}, {"atom": "N91", "isotope": "N-14", "isotropic": 38.8, "principal_values": [28.0, 28.0, 60.4]}, {"atom": "N125", "isotope": "N-14", "isotropic": 27.8, "principal_values": [23.1, 23.2, 37.1]}], "localised_orbitals": [{"eV": 1.02, "spin": "up", "filling": 1.0, "share_on_the_near_atoms": 0.9, "largest_shares": {"Ge286": 0.23, "H287": 0.19, "N91": 0.14, "N125": 0.1}}, {"eV": 2.95, "spin": "down", "filling": 0.0, "share_on_the_near_atoms": 0.83, "largest_shares": {"N91": 0.11, "N125": 0.08}}], "included_correction_for_periodic_images_eV": 0.1}, {"charge": "0", "net_spin_moment_mu_B": 0, "atoms": [{"atom": "Ge286", "bonds_angstrom": {"H287": 1.653, "N98": 1.921, "N91": 1.926, "N125": 1.951, "N94": 2.005}, "iao_charge": 1.18}, {"atom": "H287", "bonds_angstrom": {"Ge286": 1.653, "Ga106": 1.931}, "bond_angles_degrees": [110.2], "iao_charge": -0.23}], "new_bonds_angstrom": {"N91–Ge286": 1.93, "N94–Ge286": 2.0, "N98–Ge286": 1.92, "Ga106–H287": 1.93, "N125–Ge286": 1.95, "Ge286–H287": 1.65}, "largest_move_of_a_host_atom_angstrom": {"within 5 Å": 0.15, "beyond": 0.04}, "localised_orbitals": [{"eV": 0.51, "spin": "both", "filling": 1.0, "share_on_the_near_atoms": 0.8, "largest_shares": {"H287": 0.32, "N91": 0.1, "N98": 0.08, "N125": 0.07}}], "included_correction_for_periodic_images_eV": 0.0}], "hydrogen's_vibrations_in_r²SCAN": {"charge": "+2", "stretches_with_only_that_bond's_atoms_moving_per_cm": [{"bond": "O158–H287", "with_H": {"harmonic": 3516, "anharmonic_fundamental": 3305}, "with_D": {"harmonic": 2560, "anharmonic_fundamental": 2448}}], "harmonic_modes_of_its_H_with_all_other_atoms_held_per_cm": [817, 990, 3417], "their_zero_point_energy_eV": {"H": 0.324, "D": 0.229}}, "higher_forms_with_the_passivant": {"charge +2": {"HSE06": [{"eV_higher": 0.13, "net_spin_moment_mu_B": 0, "new_bonds_angstrom": {"N91–Ge286": 1.88, "N94–Ge286": 1.87, "N98–Ge286": 1.87, "N125–Ge286": 1.92, "O151–H287": 0.97, "Al178–O217": 2.22}, "broken_bonds_angstrom": {"O151–Al275": 2.32}}], "r²SCAN": [{"eV_higher": 0.13, "net_spin_moment_mu_B": 0, "new_bonds_angstrom": {"N91–Ge286": 1.89, "N94–Ge286": 1.87, "N98–Ge286": 1.88, "N125–Ge286": 1.92, "O151–H287": 0.97, "Al178–O217": 2.21}, "broken_bonds_angstrom": {"O151–Al275": 2.29}}, {"eV_higher": 0.41, "net_spin_moment_mu_B": 0, "new_bonds_angstrom": {"N91–Ge286": 1.89, "N94–Ge286": 1.87, "N98–Ge286": 1.88, "N125–Ge286": 1.93, "O151–H287": 0.97, "Al178–O217": 2.19}}, {"eV_higher": 1.31, "net_spin_moment_mu_B": 0, "new_bonds_angstrom": {"Ga77–H287": 1.94, "N91–Ge286": 1.89, "N92–H287": 1.01, "N94–Ge286": 1.88, "N98–Ge286": 1.89, "N125–Ge286": 1.89}, "broken_bonds_angstrom": {"Ga77–N92": 2.9}}, {"eV_higher": 1.39, "net_spin_moment_mu_B": 0, "new_bonds_angstrom": {"N91–Ge286": 1.88, "N94–Ge286": 1.87, "N98–Ge286": 1.89, "N122–H287": 1.03, "N125–Ge286": 1.91}}, {"eV_higher": 1.45, "net_spin_moment_mu_B": 0, "new_bonds_angstrom": {"N91–Ge286": 1.88, "N94–Ge286": 1.89, "N94–H287": 1.01, "N98–Ge286": 1.88, "N125–Ge286": 1.87}, "broken_bonds_angstrom": {"Ga79–N94": 2.99}}, {"eV_higher": 1.56, "net_spin_moment_mu_B": 0, "new_bonds_angstrom": {"N91–Ge286": 1.9, "N92–H287": 1.02, "N94–Ge286": 1.87, "N98–Ge286": 1.89, "Ga106–H287": 1.9, "N125–Ge286": 1.89}, "broken_bonds_angstrom": {"N92–Ga106": 2.59}}, {"eV_higher": 1.73, "net_spin_moment_mu_B": 0, "new_bonds_angstrom": {"N91–Ge286": 1.87, "N94–Ge286": 1.85, "N98–Ge286": 1.9, "N98–H287": 1.02, "Ga107–H287": 1.91, "N125–Ge286": 1.88}, "broken_bonds_angstrom": {"N98–Ga107": 2.7}}]}, "charge +1": {"r²SCAN": [{"eV_higher": 0.07, "net_spin_moment_mu_B": 1, "new_bonds_angstrom": {"N91–Ge286": 1.89, "N94–Ge286": 1.88, "N98–H287": 1.05, "N125–Ge286": 1.88, "Ge286–H287": 1.77}}, {"eV_higher": 0.37, "net_spin_moment_mu_B": 1, "new_bonds_angstrom": {"N91–Ge286": 1.9, "N94–Ge286": 1.89, "N98–Ge286": 1.9, "N125–Ge286": 1.92}}, {"eV_higher": 0.43, "net_spin_moment_mu_B": 1, "new_bonds_angstrom": {"N91–Ge286": 1.89, "N94–Ge286": 1.88, "N98–Ge286": 1.89, "N125–Ge286": 1.89}}]}, "charge 0": {"r²SCAN": [{"eV_higher": 0.45, "net_spin_moment_mu_B": 0, "new_bonds_angstrom": {"Ga76–H287": 1.8, "Ga77–H287": 1.82, "Ga83–H287": 1.83, "N91–Ge286": 1.88, "N94–Ge286": 1.89, "N98–Ge286": 1.88, "N125–Ge286": 1.91}}, {"eV_higher": 0.74, "net_spin_moment_mu_B": 0, "new_bonds_angstrom": {"N91–H287": 1.05, "N94–Ge286": 1.96, "N98–Ge286": 1.98, "N125–Ge286": 1.96, "Ge286–H287": 1.79}}, {"eV_higher": 0.9, "net_spin_moment_mu_B": 0, "new_bonds_angstrom": {"N91–Ge286": 1.99, "N94–Ge286": 1.96, "N98–H287": 1.05, "N125–Ge286": 1.96, "Ge286–H287": 1.78}}]}}, "run_times": ["r²SCAN relaxation in our DFT code, 30 runs (285 to 286 atoms): 75 to 786 s each on 16 vCPUs (AMD EPYC, AMD EPYC 9755, AMD EPYC 9R45, Intel Xeon, Intel Xeon 6975P-C).", "search of the defect's forms with the learned potential PET-MAD, 6 runs (285 to 286 atoms): 183 to 795 s each on 16 vCPUs (AMD EPYC, Intel Xeon).", "r²SCAN single point with a search for lower states in our DFT code, 4 runs (285 to 286 atoms): 141 to 457 s each on 16 vCPUs (AMD EPYC, AMD EPYC 9755, Intel Xeon).", "r²SCAN rough single points on the proposed forms in our DFT code, 19 runs (285 to 286 atoms): 81 to 395 s each on 16 vCPUs (AMD EPYC, AMD EPYC 9755, Intel Xeon, Intel Xeon 6975P-C).", "r²SCAN relaxation in our DFT code, 40 runs (285 to 286 atoms): 11 to 36 s each on one H100.", "relaxations with a learned potential, and not DFT, 15 runs (285 to 286 atoms): 4 to 17 s each on one shared H100.", "r²SCAN single point with a search for lower states in our DFT code, 6 runs (285 to 286 atoms): 13 to 24 s each on one H100.", "HSE06 relaxation in our DFT code, 4 runs (285 to 286 atoms): 310 to 690 s each on 16 vCPUs (AMD EPYC, Intel Xeon).", "HSE06 single point with a search for lower states in our DFT code, 4 runs (285 to 286 atoms): 611 to 1,440 s each on 32 vCPUs (AMD EPYC, Intel Xeon).", "HSE06 relaxation in our DFT code, 8 runs (285 to 286 atoms): 14 to 35 s each on one H100.", "HSE06 single point with a search for lower states in our DFT code, 4 runs (285 to 286 atoms): 39 to 66 s each on one H100.", "HISS single point with a search for lower states in our DFT code, 4 runs (285 to 286 atoms): 53 to 88 s each on one H100.", "HISS single point with a search for lower states in our DFT code (285 atoms): 607 s on 32 vCPUs (AMD EPYC).", "TASK single point with a search for lower states in our DFT code, 4 runs (285 to 286 atoms): 13 to 23 s each on one H100.", "TASK single point with a search for lower states in our DFT code (285 atoms): 132 s on 16 vCPUs (AMD EPYC).", "r²SCAN displacements of hydrogen in our DFT code (286 atoms): 818 s on 16 vCPUs (AMD EPYC 9755).", "HSE06 relaxation in our DFT code (286 atoms): 382 s on 32 vCPUs (AMD EPYC)."]}